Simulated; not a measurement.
{"formula": "Hf3Mn2Co7", "space_group": "R-3m", "property": "plasma frequency and Fermi velocity", "method": {"name": "r²SCAN", "program": "The DFT code and BoltzTraP2 26.3.1", "known_error": "In our tests on 28 metals, its plasma frequencies missed the measured ones by 13% in the median and were mostly too high, most of all in the magnets Fe and FeSn, at 1.7 and 2.6 times the measured."}, "notes": ["BoltzTraP2 interpolated the bands from 1030 irreducible k-points. The sums over the Fermi surface are at 300 K, without spin–orbit coupling. The plasma frequency is Drude's, unscreened. All electrons are taken to have one mean free path λ, which isn't calculated. Correlations that make electrons heavier are left out.", "These are the figures of the magnetic order that is given, and can change much with that order.", "The remaining notes are on the crystal's structure and ground state.", "r²SCAN puts the magnetic metals Cr, Fe and Co too low in energy beside many of their compounds, so one that has been made can seem unstable, most of all where that element is among its competing phases.", "r²SCAN can give a metal moments that are too large, or that the real one lacks, and can choose the wrong order."], "values": {"plasma_frequency_eV": 2.85, "rms_fermi_velocity_1e5_m_per_s": 2.27, "resistivity_times_mean_free_path_1e-16_ohm_m2": 16.9, "lowest_plasma_frequency_eV": 2.76, "highest_plasma_frequency_eV": 2.9, "resistivity_times_mean_free_path_along_best_axis_1e-16_ohm_m2": 16.2, "resistivity_times_mean_free_path_along_worst_axis_1e-16_ohm_m2": 18.4, "spin_polarisation_of_current_percent": 37}, "structure": {"cell": {"a": 4.915, "c": 23.311}, "sites": [["Hf", "3a", 0, 0, 0], ["Hf", "6c", 0, 0, 0.1414], ["Mn", "6c", 0, 0, 0.3339], ["Co", "3b", 0, 0, 0.5], ["Co", "18h", 0.1647, 0.8353, 0.2475]], "relaxed_in": "r²SCAN", "starting_structure": "a calculated one from the Alexandria database"}, "ground_state": {"method": "r²SCAN", "program": "dft", "energy_above_hull_meV_per_atom": 100, "magnetic_order": "ferromagnetic"}, "notes_on_the_results": {"notes": ["The plasma frequency is 2.90 eV in the ab plane and 2.76 along c, with a root mean square of 2.85.", "The resistivity times λ is 16.2 × 10⁻¹⁶ Ω m² in the ab plane and 18.4 along c, with a harmonic mean of 16.9.", "The mean plasma frequency is 2.36 eV for the majority spin and 1.60 eV for the minority spin, which add in squares. In these sums the two spins have 0.20 and 0.62 states per eV and atom, with root-mean-square velocities of 3.79 and 1.47 × 10⁵ m/s. With one relaxation time, the current's spin polarisation is 37%, in favour of the majority spin."]}, "run_times": {"this_property": ["r²SCAN single point with band energies, 10 runs (12 atoms, 500 k-points, spin-polarised): from 31 s (bands at 58 k-points) to 65 s (bands at 343 k-points) on 16 vCPUs, summing to 8.1 min.", "BoltzTraP2, band interpolation and Boltzmann transport, 4 runs (12 atoms, 21 bands): from 5 s (58 irreducible k-points) to 14 s (1,030 irreducible k-points) on 4 vCPUs (AMD EPYC), summing to 31 s.", "Together these used 2.2 vCPU-hours."]}}